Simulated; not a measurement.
{"formula": "SmAuSn", "space_group": "P6_3mc", "property": "Seebeck coefficient against doping and temperature", "of": {"carriers": "electrons"}, "method": {"name": "Boltzmann equation at a constant relaxation time, on r²SCAN's bands with spin–orbit coupling", "program": "VASP 6.6.1 and BoltzTraP2 26.3.1", "known_error": "In our tests on six undoped semimetals at 300 K, it had the wrong sign in four, and missed the measured coefficients by 9 to 177 μV/K. In later tests with our DFT code on ScAs and WSi₂, whose bands overlap by over 1 eV, it had the right signs, and missed their small coefficients by up to 7 μV/K. Our only test on a doped crystal whose bands overlap by over 0.1 eV in r²SCAN was Cu₃SbSe₄, which is really a semiconductor, and there it missed measured coefficients by up to 340 μV/K."}, "notes": ["The bands are VASP's, with its own PAW files, since our DFT code can't give spin–orbit coupling with the PAW files that we made to hold 4f in the core. So their gap without the coupling can differ from the ground state's.", "BoltzTraP2 interpolated the bands from 669 k-points that symmetry leaves distinct, and misses further points near the edges by about 3 meV.", "Each mass is that of one parabolic band with as many electrons and the same conductivity or Seebeck coefficient. Those are of the electrons alone, and count the undoped crystal's own among them.", "The values without an axis are for grains of all orientations side by side.", "While one sign of carrier conducts, the coefficient depends on how the relaxation time changes with energy, and not on its length. The second set of values has scattering in proportion to the density of states, which in doped crystals missed measurements by more, nearly always falling short, and sometimes had the wrong sign. Among undoped semimetals it had the measured sign in CoSi, NbP, NbAs, TaAs and ScAs, but on r²SCAN's bands not in Fe₂VAl.", "Doping only moves the Fermi level in the static crystal's bands, which is crude at 10²¹ per cm³. Phonon drag and polarons are left out, and whether the crystal can be so doped or so heated isn't calculated.", "The remaining notes are on the crystal's structure and ground state.", "A real form can lie above another if it is made at high pressure or temperature. DFT can also misrank two forms, as r²SCAN puts rutile above anatase, and hcp Co above bcc.", "Sm is calculated as trivalent, with its 4f electrons held in the core, so their moment and levels are left out. Its PAW file is pslibrary's, regenerated with an added f projector that was set by agreement with VASP.", "The ground state's values with spin–orbit coupling are our DFT code's without it, plus the changes that VASP finds in r²SCAN, since our DFT code can't add it with our PAW files that hold 4f electrons in the core."], "caution": "Some of these results are doubtful; see the notes after them.", "structure": {"cell": {"a": 4.712, "c": 7.588}, "sites": [["Sm", "2a", 0, 0, 0], ["Au", "2b", "1/3", "2/3", 0.1769], ["Sn", "2b", "1/3", "2/3", 0.775]], "relaxed_in": "r²SCAN", "starting_structure": "a calculated one from the Materials Project"}, "values": {"net_doping_per_cm3": [1e+18, 1e+19, 1e+20, 1e+21], "seebeck_coefficient_microvolt_per_K": {"300 K": [-21, -21, -27, -39], "600 K": [-19, -20, -28, -56], "900 K": [-17, -18, -25, -60]}, "seebeck_coefficient_with_scattering_by_density_of_states_microvolt_per_K": {"300 K": [122, 124, 138, 54], "600 K": [74, 75, 88, 125], "900 K": [50, 51, 60, 110]}, "seebeck_coefficient_by_axis_microvolt_per_K": {"a": {"300 K": [-12, -13, -17, -29], "600 K": [-8, -8, -14, -39], "900 K": [-4, -5, -10, -38]}, "c": {"300 K": [-67, -69, -77, -69], "600 K": [-81, -83, -95, -106], "900 K": [-82, -84, -96, -123]}}, "conductivity_over_relaxation_time_1e18_per_ohm_m_s": {"300 K": [41, 41, 42, 62], "600 K": [44, 44, 46, 62], "900 K": [49, 49, 50, 63]}, "conductivity_over_relaxation_time_by_axis_1e18_per_ohm_m_s": {"a": {"300 K": [52, 52, 53, 69], "600 K": [56, 56, 57, 69], "900 K": [61, 61, 61, 70]}, "c": {"300 K": [18, 18, 21, 46], "600 K": [21, 21, 23, 47], "900 K": [24, 24, 26, 48]}}, "undoped_seebeck_coefficient_microvolt_per_K": {"300 K": -21, "600 K": -19, "900 K": -17}, "undoped_seebeck_coefficient_with_scattering_by_density_of_states_microvolt_per_K": {"300 K": 122, "600 K": 74, "900 K": 50}, "undoped_seebeck_coefficient_by_axis_microvolt_per_K": {"a": {"300 K": -12, "600 K": -8, "900 K": -4}, "c": {"300 K": -67, "600 K": -81, "900 K": -82}}, "undoped_conductivity_over_relaxation_time_1e18_per_ohm_m_s": {"300 K": 41, "600 K": 44, "900 K": 49}, "undoped_conductivity_over_relaxation_time_by_axis_1e18_per_ohm_m_s": {"a": {"300 K": 52, "600 K": 56, "900 K": 61}, "c": {"300 K": 18, "600 K": 21, "900 K": 24}}, "undoped_carriers_of_each_sign_per_cm3": {"300 K": 2e+20, "600 K": 2.4e+20, "900 K": 3e+20}, "fermi_level_above_the_conduction_band_bottom_eV": {"300 K": [0.02, 0.02, 0.03, 0.1], "600 K": [-0.02, -0.02, -0.01, 0.09], "900 K": [-0.07, -0.07, -0.05, 0.07]}, "conductivity_mass_in_electron_masses": {"300 K": [0.82, 0.82, 0.84, 0.95], "600 K": [0.92, 0.92, 0.92, 0.98], "900 K": [0.98, 0.98, 0.98, 1.0]}, "seebeck_mass_in_electron_masses": {"300 K": [3.2, 3.2, 3.3, 3.3], "600 K": [3.1, 3.1, 3.1, 2.9], "900 K": [2.7, 2.7, 2.7, 2.5]}, "highest_power_factor_over_relaxation_time_1e10_W_per_m_K2_s": {"300 K": 9.3, "600 K": 19, "900 K": 22}, "doping_at_that_power_factor_per_cm3": {"300 K": 1e+21, "600 K": 1e+21, "900 K": 1e+21}, "seebeck_coefficient_at_that_power_factor_microvolt_per_K": {"300 K": -39, "600 K": -56, "900 K": -60}, "overlap_of_these_bands_eV": 0.6}, "ground_state": {"method": "r²SCAN", "program": "our DFT code", "energy_above_hull_meV_per_atom": 34, "magnetic_order_without_4f_moments": "none"}, "notes_on_the_results": {"notes": ["The undoped crystal's own electrons and holes change the coefficient by 10 μV/K or more up to 10²¹ per cm³ at 300 K, up to 10²¹ at 600 K and up to 10²¹ at 900 K, and the second set's often at heavier doping and lower temperature too. Those values hang on the overlap, and on giving electrons and holes the same relaxation time. r²SCAN can close a real gap. In our DFT code and without spin–orbit coupling, HSE06 gives these bands no gap.", "The bands have an overlap of 0.60 eV, against an overlap of 0.62 eV without spin–orbit coupling. A narrow gap or an overlap can change much with the method, and these results with it. The 4f electrons of Sm are held in the core. That leaves out their moments, which would scatter the carriers, and their levels, which may lie in the gap and trap them.", "Within 0.3 eV of their bottom, the conduction bands have minima at M (3 valleys). Valleys with a barrier of under 15 meV between them count as one.", "If the real crystal has a gap, even HSE06 may leave it too narrow or closed, since the structure was relaxed without one, which can move the bonds that set it.", "The undoped values hang on the overlap, and the coefficient above all on the assumption that electrons and holes have the same relaxation time. At 300, 600 and 900 K the two sets disagree even in its sign, so the bands alone don't settle it.", "The highest power factor is sought among the dopings of 10¹⁷ to 10²¹ per cm³ that give the coefficient the carriers' own sign, and leave the Fermi level within 0.5 eV of the overlap. At 300, 600 and 900 K it is still rising at one of those limits. At 300, 600 and 900 K its coefficient is under 100 μV/K in size, so the carriers' own conduction of heat would leave a poor thermoelectric.", "The remaining notes are on the crystal's structure and ground state.", "The crystal lies 34 meV per atom above another structure of this formula, one from the Materials Project in space group F-43m."]}, "run_times": {"this_property": ["VASP, r²SCAN single point, 2 runs (6 atoms): 2.7 min (48 k-points, light settings) and 3.2 min (486 k-points) on 4 vCPUs (AMD EPYC).", "VASP, r²SCAN single point with band energies (6 atoms, 486 k-points, bands at 348 k-points): 6.8 min on 16 vCPUs (AMD EPYC).", "VASP, r²SCAN+SOC single point with band energies, 4 runs (6 atoms, 486 k-points): from 19 min (bands at 30 k-points) to 70 min (bands at 247 k-points) on 16 vCPUs (AMD EPYC), summing to 3.3 h.", "BoltzTraP2, band interpolation and Boltzmann transport (6 atoms, 20 bands, 669 irreducible k-points): 33 s on 4 vCPUs (AMD EPYC).", "BoltzTraP2, band interpolation and search for valleys (6 atoms, 20 bands, 669 irreducible k-points): 24 s on 4 vCPUs (AMD EPYC).", "Together these used 55 vCPU-hours."]}}